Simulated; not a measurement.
{"formula": "Na2BiF6", "space_group": "P4_2/mnm", "property": "effective masses", "method": {"name": "r²SCAN without spin–orbit coupling or phonons, as the bare bands' conductivity masses, averaged over each edge's carriers at 300 K", "program": "The DFT code and BoltzTraP2 26.3.1"}, "notes": ["A carrier's mass is the harmonic mean over directions.", "The distance to the next band is the least at one k-point, among the states within 0.1 eV of the edge.", "The masses are averaged over magnetic domains.", "The moments are held in their order, which a real crystal may have lost at 300 K. Another order, even of nearly the same energy, can halve or double a heavy mass.", "The remaining notes are on the crystal's structure and ground state.", "r²SCAN can choose the wrong magnetic order, or give one to a crystal that really has none."], "caution": "Some of these results are doubtful; see the notes after them.", "structure": {"cell": {"a": 5.161, "c": 10.442}, "sites": [["Na", "4e", 0, 0, 0.3349], ["Bi", "2a", 0, 0, 0], ["F", "4f", 0.2933, 0.2933, 0], ["F", "8j", 0.3086, 0.3086, 0.3449]], "relaxed_in": "r²SCAN", "starting_structure": "a calculated one from the Open Quantum Materials Database"}, "values": {"electron_mass_mₑ": 6.4, "electron_masses_by_direction_mₑ": {"in the ab plane": 7.2, "along c": 5.2}, "electron_density_of_states_mass_mₑ": 4.3, "effective_density_of_conduction_states_at_300_K_per_cm3": 2.2e+20, "distance_to_the_next_conduction_band_of_its_spin_eV": 0.0, "hole_mass_mₑ": 19, "hole_masses_by_direction_mₑ": {"in the ab plane": 22, "along c": 15}, "hole_density_of_states_mass_mₑ": 20, "effective_density_of_valence_states_at_300_K_per_cm3": 2.3e+21, "distance_to_the_next_valence_band_of_its_spin_eV": 0.0}, "ground_state": {"method": "r²SCAN", "program": "dft", "energy_above_hull_meV_per_atom": 60, "magnetic_order": "antiferromagnetic"}, "notes_on_the_results": {"notes": ["The gap of these bands, 0.54 eV, is well under HSE06's, 1.44, so their edges may be other states than the real ones, or have other shapes.", "The magnetic cell is twice as large as the crystal's primitive cell. That folds the bands, so the next band can be the same one, brought from another wavevector.", "The remaining notes are on the crystal's structure and ground state.", "Each spin is spread over several atoms or lies between them. The spin density's absolute value adds up to 1.08 μB per formula unit, and the moments within atomic spheres, without their signs, to 0.85. The state that counts as parallel spins has a net moment of 1.00 μB per formula unit.", "The ground state's band edges weren't searched for again with spin–orbit coupling, so its gap with that may be too wide.", "Where a spin is spread over several atoms, as here, the gap in r²SCAN was typically about half of HSE06's in our tests.", "By the formula's charges, its Bi has a partly filled s shell, so in the real crystal those ions may split into two valences, and have no moments. In our tests the lowest forms of BaBiO₃, SrBiO₃ and BiO₂ had two Bi sites and no moments."], "on_the_method": {"known_error": "We have no test on magnets or on bands as narrow as its electrons' and holes', whose masses depend strongly on the functional, and whose real carriers often hop as small polarons."}}, "run_times": {"this_property": ["r²SCAN single point with band energies, 3 runs (36 atoms, 72 k-points, spin-polarised): from 5.4 min (bands at 1 k-point) to 7.3 min (bands at 24 k-points) on 4 vCPUs (Intel Xeon), summing to 18 min.", "r²SCAN single point with band energies, 4 runs (36 atoms, 72 k-points, spin-polarised): from 79 s (bands at 46 k-points) to 6.6 min (bands at 320 k-points) on 16 vCPUs (Intel Xeon), summing to 17 min.", "BoltzTraP2, band interpolation and Boltzmann transport (36 atoms, 8 bands, 192 irreducible k-points): 7 s on 4 vCPUs (AMD EPYC).", "Together these used 5.8 vCPU-hours."]}}